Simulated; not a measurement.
{"formula": "Sc2Ir12Si7", "space_group": "P-6", "property": "Bader charges", "method": {"name": "r²SCAN, with Bader's analysis of the density", "program": "our DFT code", "known_error": "In our tests on over 100 crystals, our DFT code's and VASP's mean charges of an element differed by 0.01 e in the median, and by about 0.3 e at most, in perchlorates, where our DFT code's match a calculation with all the electrons."}, "notes": ["Sites are numbered by element in the order of the structure's list, and are given only where an element's atoms differ by 0.05 e or more.", "A Bader charge is not an oxidation state: in a salt it's usually smaller, and in an alloy it also counts how the atoms share the space.", "Our own script averages the atoms' charges, and gives any maximum of the density on a bond between two like atoms of a non-metal or metalloid to those atoms.", "Electrons between the atoms, as in an electride, count as an atom's unless the density has a maximum there.", "The values leave out spin–orbit coupling."], "structure": {"cell": {"a": 9.644, "c": 3.806}, "sites": [["Sc", "1a", 0, 0, 0], ["Sc", "1d", "1/3", "2/3", 0.5], ["Ir", "3j", 0.1123, 0.4017, 0], ["Ir", "3j", 0.3947, 0.212, 0], ["Ir", "3k", 0.0487, 0.778, 0.5], ["Ir", "3k", 0.5273, 0.0829, 0.5], ["Si", "1e", "2/3", "1/3", 0], ["Si", "3j", 0.0751, 0.6241, 0], ["Si", "3k", 0.2577, 0.0412, 0.5]], "relaxed_in": "r²SCAN", "starting_structure": "a calculated one from the Alexandria database"}, "values": {"mean_charges_e": {"Sc": 1.74, "Ir": -1.19, "Si": 1.55}, "charges_of_unlike_sites_e": {"Ir1": -1.39, "Ir2": -1.38, "Ir3": -1.38, "Ir4": -0.62, "Si1": 1.73, "Si2": 1.51, "Si3": 1.53}, "mean_basin_volumes_Å3": {"Sc": 10.8, "Ir": 19.1, "Si": 7.9}}, "ground_state": {"method": "r²SCAN", "program": "our DFT code", "energy_above_hull_meV_per_atom": 0, "magnetic_order": "none"}, "run_times": {"this_property": ["Our DFT code, r²SCAN single point with Bader charges (21 atoms, 325 k-points): 49 s on 16 vCPUs (AMD EPYC)."]}}